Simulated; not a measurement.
{"series": "Core levels after adsorption of compounds of Al on bare Ru(0001)", "what_changes": "the ligands", "about": "These values are gathered from the members' own records, and the series may have further members that aren't given here. A pair of members is compared in the methods that have both. The methods disagree on it if two put it in opposite orders, each by more than any stated margin, and it's otherwise too close to tell if one is within that margin. Signs are counted likewise. A percentage is null where the mean size is within the margin. Agreement between methods doesn't show that they're right.", "quantities": [{"quantity": "Al 2p3/2 binding energy from the Fermi level, in eV", "methods_and_checks": ["Plane-wave PAW DFT in VASP 6.6.1, as the difference of total energies with and without a core hole, corrected on a surface for the hole's periodic images. Each functional takes the same structure, which r²SCAN+rVV10 in our DFT code relaxed, mostly from a learned potential's proposal. Each element's binding energies are tied to one measured line, so the functionals' agreement on their size shows little, and it's their changes between members that test them. The runs have a frozen core, and on our test molecules r²SCAN's 2p shifts of Al, Si, P and S were on average 6 to 7% larger than all-electron PySCF's, by up to 0.6 eV, and some metals' were off by as large a share or more. A small shift whose initial- and final-state parts nearly cancel can be off by a larger one. A member with unlike atoms of an element gives the sort that its note names. Unless the quantity names an element, that atom can be of another element from one member to the next, as the one that binds comes first. Outside metals each face has its own zero, its vacuum level, so a change of binding energy between faces includes that of their potentials, and spectra wouldn't show it as it stands. Members can differ in their site and coverage, and their own records have the known errors."], "members": [{"member": "AlCl3", "note": "2p3/2 of Al in AlCl3, bonded to 3 Cl, and to 3 Ru of the surface; its sort is unchecked against measurements", "r²SCAN": 73.56, "RPBE": 73.52, "PBEsol": 73.43}, {"member": "AlMeCl2", "note": "2p3/2 of Al in AlMeCl2, bonded to C and 2 Cl, and to 3 Ru of the surface; its sort is unchecked against measurements", "r²SCAN": 73.06, "RPBE": 73.07, "PBEsol": 73.0}, {"member": "AlHMe2", "note": "2p3/2 of Al in AlHMe2, bonded to H and 2 C, and to 3 Ru of the surface; its sort is unchecked against measurements", "r²SCAN": 72.4, "RPBE": 72.42, "PBEsol": 72.36}, {"member": "AlMe2Cl", "note": "2p3/2 of Al in AlMe2Cl, bonded to 2 C and Cl, and to 3 Ru of the surface; its sort is unchecked against measurements", "r²SCAN": 72.9, "RPBE": 72.88, "PBEsol": 72.81}, {"member": "AlMe3", "note": "2p3/2 of Al in AlMe3, bonded to 3 C, and to 3 Ru of the surface; its sort is unchecked against measurements", "r²SCAN": 72.62, "RPBE": 72.63, "PBEsol": 72.55}, {"member": "AlH3(NMe3)", "note": "2p3/2 of Al in AlH3(NMe3), bonded to 3 H and N, and to 3 Ru of the surface; its sort is unchecked against measurements", "r²SCAN": 73.25, "RPBE": 73.28, "PBEsol": 73.17}, {"member": "AlMe2(OiPr)", "note": "2p3/2 of Al in AlMe2(OiPr), bonded to O and 2 C, and to 3 Ru of the surface; its sort is unchecked against measurements", "r²SCAN": 72.85, "RPBE": 72.86, "PBEsol": 72.77}, {"member": "AlEt3", "note": "2p3/2 of Al in AlEt3, bonded to 3 C, and to 3 Ru of the surface; its own record has a doubt; its sort is unchecked against measurements", "r²SCAN": 72.7, "RPBE": 72.73, "PBEsol": 72.66}, {"member": "Al(NMe2)3", "note": "2p3/2 of Al in Al(NMe2)3, bonded to 3 N, and to 3 Ru of the surface; its sort is unchecked against measurements", "r²SCAN": 73.37, "RPBE": 73.36, "PBEsol": 73.24}], "agreement": {"margin": 0.1, "all methods": {"on_each_member's_sign": {"agree": 9, "disagree": 0}, "on_each_pair's_order": {"agree": 33, "disagree": 0, "too_close_to_tell": 3}}, "RPBE against r²SCAN": {"on_each_member's_sign": {"agree": 9, "disagree": 0}, "on_each_pair's_order": {"agree": 33, "disagree": 0, "too_close_to_tell": 3}, "mean_difference": 0.00444, "mean_absolute_difference_as_percent_of_the_mean_size": 0.0, "mean_absolute_difference_in_changes_between_members_as_percent_of_their_mean_size": 6.0}, "PBEsol against r²SCAN": {"on_each_member's_sign": {"agree": 9, "disagree": 0}, "on_each_pair's_order": {"agree": 33, "disagree": 0, "too_close_to_tell": 3}, "mean_difference": -0.08, "mean_absolute_difference_as_percent_of_the_mean_size": 0.1, "mean_absolute_difference_in_changes_between_members_as_percent_of_their_mean_size": 8.5}}}, {"quantity": "shift of the named atom's line from the free molecule's, in eV", "methods_and_checks": ["Plane-wave PAW DFT in VASP 6.6.1, as the difference of total energies with and without a core hole, corrected on a surface for the hole's periodic images. Each functional takes the same structure, which r²SCAN+rVV10 in our DFT code relaxed, mostly from a learned potential's proposal. Each element's binding energies are tied to one measured line, so the functionals' agreement on their size shows little, and it's their changes between members that test them. The runs have a frozen core, and on our test molecules r²SCAN's 2p shifts of Al, Si, P and S were on average 6 to 7% larger than all-electron PySCF's, by up to 0.6 eV, and some metals' were off by as large a share or more. A small shift whose initial- and final-state parts nearly cancel can be off by a larger one. A member with unlike atoms of an element gives the sort that its note names. Unless the quantity names an element, that atom can be of another element from one member to the next, as the one that binds comes first. Outside metals each face has its own zero, its vacuum level, so a change of binding energy between faces includes that of their potentials, and spectra wouldn't show it as it stands. Members can differ in their site and coverage, and their own records have the known errors."], "members": [{"member": "AlCl3", "note": "2p3/2 of Al in AlCl3, bonded to 3 Cl, and to 3 Ru of the surface; counted from free AlCl3's Al bonded to 3 Cl; its sort is unchecked against measurements", "r²SCAN": -4.03, "RPBE": -4.01, "PBEsol": -3.8}, {"member": "AlMeCl2", "note": "2p3/2 of Al in AlMeCl2, bonded to C and 2 Cl, and to 3 Ru of the surface; counted from free AlMeCl2's Al bonded to C and 2 Cl; its sort is unchecked against measurements", "r²SCAN": -3.43, "RPBE": -3.43, "PBEsol": -3.21}, {"member": "AlHMe2", "note": "2p3/2 of Al in AlHMe2, bonded to H and 2 C, and to 3 Ru of the surface; counted from free AlHMe2's Al bonded to H and 2 C; its sort is unchecked against measurements", "r²SCAN": -2.35, "RPBE": -2.47, "PBEsol": -2.24}, {"member": "AlMe2Cl", "note": "2p3/2 of Al in AlMe2Cl, bonded to 2 C and Cl, and to 3 Ru of the surface; counted from free AlMe2Cl's Al bonded to 2 C and Cl; its sort is unchecked against measurements", "r²SCAN": -2.51, "RPBE": -2.59, "PBEsol": -2.39}, {"member": "AlMe3", "note": "2p3/2 of Al in AlMe3, bonded to 3 C, and to 3 Ru of the surface; counted from free AlMe3's Al bonded to 3 C; its sort is unchecked against measurements", "r²SCAN": -1.67, "RPBE": -1.78, "PBEsol": -1.59}, {"member": "AlH3(NMe3)", "note": "2p3/2 of Al in AlH3(NMe3), bonded to 3 H and N, and to 3 Ru of the surface; counted from free AlH3(NMe3)'s Al bonded to 3 H and N; its sort is unchecked against measurements", "r²SCAN": -0.18, "RPBE": -0.3, "PBEsol": -0.08}, {"member": "AlMe2(OiPr)", "note": "2p3/2 of Al in AlMe2(OiPr), bonded to O and 2 C, and to 3 Ru of the surface; counted from free AlMe2(OiPr)'s Al bonded to O and 2 C; its sort is unchecked against measurements", "r²SCAN": -1.54, "RPBE": -1.62, "PBEsol": -1.43}, {"member": "AlEt3", "note": "2p3/2 of Al in AlEt3, bonded to 3 C, and to 3 Ru of the surface; counted from free AlEt3's Al bonded to 3 C; its own record has a doubt; its sort is unchecked against measurements", "r²SCAN": -1.16, "RPBE": -1.25, "PBEsol": -1.04}, {"member": "Al(NMe2)3", "note": "2p3/2 of Al in Al(NMe2)3, bonded to 3 N, and to 3 Ru of the surface; counted from free Al(NMe2)3's Al bonded to 3 N; its sort is unchecked against measurements", "r²SCAN": -0.26, "RPBE": -0.37, "PBEsol": -0.15}], "agreement": {"margin": 0.1, "all methods": {"on_each_member's_sign": {"agree": 8, "disagree": 0, "too_close_to_tell": 1}, "on_each_pair's_order": {"agree": 35, "disagree": 0, "too_close_to_tell": 1}}, "RPBE against r²SCAN": {"on_each_member's_sign": {"agree": 9, "disagree": 0}, "on_each_pair's_order": {"agree": 35, "disagree": 0, "too_close_to_tell": 1}, "mean_difference": -0.0767, "mean_absolute_difference_as_percent_of_the_mean_size": 4.3, "mean_absolute_difference_in_changes_between_members_as_percent_of_their_mean_size": 3.6}, "PBEsol against r²SCAN": {"on_each_member's_sign": {"agree": 8, "disagree": 0, "too_close_to_tell": 1}, "on_each_pair's_order": {"agree": 35, "disagree": 0, "too_close_to_tell": 1}, "mean_difference": 0.133, "mean_absolute_difference_as_percent_of_the_mean_size": 7.0, "mean_absolute_difference_in_changes_between_members_as_percent_of_their_mean_size": 3.5}}}, {"quantity": "Cl 2p3/2 binding energy from the Fermi level, in eV", "methods_and_checks": ["Plane-wave PAW DFT in VASP 6.6.1, as the difference of total energies with and without a core hole, corrected on a surface for the hole's periodic images. Each functional takes the same structure, which r²SCAN+rVV10 in our DFT code relaxed, mostly from a learned potential's proposal. Each element's binding energies are tied to one measured line, so the functionals' agreement on their size shows little, and it's their changes between members that test them. The runs have a frozen core, and on our test molecules r²SCAN's 2p shifts of Al, Si, P and S were on average 6 to 7% larger than all-electron PySCF's, by up to 0.6 eV, and some metals' were off by as large a share or more. A small shift whose initial- and final-state parts nearly cancel can be off by a larger one. A member with unlike atoms of an element gives the sort that its note names. Unless the quantity names an element, that atom can be of another element from one member to the next, as the one that binds comes first. Outside metals each face has its own zero, its vacuum level, so a change of binding energy between faces includes that of their potentials, and spectra wouldn't show it as it stands. Members can differ in their site and coverage, and their own records have the known errors."], "members": [{"member": "AlCl3", "note": "2p3/2 of Cl in AlCl3, bonded to Al, and to Ru of the surface; its sort is unchecked against measurements", "r²SCAN": 198.63, "RPBE": 198.65, "PBEsol": 198.65}, {"member": "AlMeCl2", "note": "2p3/2 of Cl in AlMeCl2, bonded to Al, and to Ru of the surface; its sort is unchecked against measurements", "r²SCAN": 198.65, "RPBE": 198.67, "PBEsol": 198.67}, {"member": "AlMe2Cl", "note": "2p3/2 of Cl in AlMe2Cl, bonded to Al, and to Ru of the surface; its sort is unchecked against measurements", "r²SCAN": 198.98, "RPBE": 198.97, "PBEsol": 198.96}], "agreement": {"margin": 0.1, "all methods": {"on_each_member's_sign": {"agree": 3, "disagree": 0}, "on_each_pair's_order": {"agree": 2, "disagree": 0, "too_close_to_tell": 1}}, "RPBE against r²SCAN": {"on_each_member's_sign": {"agree": 3, "disagree": 0}, "on_each_pair's_order": {"agree": 2, "disagree": 0, "too_close_to_tell": 1}, "mean_difference": 0.01, "mean_absolute_difference_as_percent_of_the_mean_size": 0.0, "mean_absolute_difference_in_changes_between_members_as_percent_of_their_mean_size": 8.6}, "PBEsol against r²SCAN": {"on_each_member's_sign": {"agree": 3, "disagree": 0}, "on_each_pair's_order": {"agree": 2, "disagree": 0, "too_close_to_tell": 1}, "mean_difference": 0.00667, "mean_absolute_difference_as_percent_of_the_mean_size": 0.0, "mean_absolute_difference_in_changes_between_members_as_percent_of_their_mean_size": 11.4}}}, {"quantity": "shift from the substrate's own line, of a surface atom that the species has changed, in eV", "methods_and_checks": ["Plane-wave PAW DFT in VASP 6.6.1, as the difference of total energies with and without a core hole, corrected on a surface for the hole's periodic images. Each functional takes the same structure, which r²SCAN+rVV10 in our DFT code relaxed, mostly from a learned potential's proposal. Each element's binding energies are tied to one measured line, so the functionals' agreement on their size shows little, and it's their changes between members that test them. The runs have a frozen core, and on our test molecules r²SCAN's 2p shifts of Al, Si, P and S were on average 6 to 7% larger than all-electron PySCF's, by up to 0.6 eV, and some metals' were off by as large a share or more. A small shift whose initial- and final-state parts nearly cancel can be off by a larger one. A member with unlike atoms of an element gives the sort that its note names. Unless the quantity names an element, that atom can be of another element from one member to the next, as the one that binds comes first. Outside metals each face has its own zero, its vacuum level, so a change of binding energy between faces includes that of their potentials, and spectra wouldn't show it as it stands. Members can differ in their site and coverage, and their own records have the known errors."], "members": [{"member": "AlCl3", "note": "3d5/2 of surface Ru bonded to 9 Ru, and to Cl and Al of the species; its sort is unchecked against measurements", "r²SCAN": -0.22, "RPBE": -0.21, "PBEsol": -0.18}, {"member": "AlMeCl2", "note": "3d5/2 of surface Ru bonded to 9 Ru, and to Cl and Al of the species; its sort is unchecked against measurements", "r²SCAN": -0.22, "RPBE": -0.21, "PBEsol": -0.19}, {"member": "AlHMe2", "note": "3d5/2 of surface Ru bonded to H and 9 Ru, and to Al of the species; its sort is unchecked against measurements", "r²SCAN": -0.25, "RPBE": -0.25, "PBEsol": -0.26}, {"member": "AlMe2Cl", "note": "3d5/2 of surface Ru bonded to 9 Ru, and to Al and C of the species; its sort is unchecked against measurements", "r²SCAN": -0.3, "RPBE": -0.29, "PBEsol": -0.27}, {"member": "AlMe3", "note": "3d5/2 of surface Ru bonded to 9 Ru, and to Al and C of the species; its sort is unchecked against measurements", "r²SCAN": -0.3, "RPBE": -0.29, "PBEsol": -0.27}, {"member": "AlH3(NMe3)", "note": "3d5/2 of surface Ru bonded to H and 9 Ru, and to Al of the species; its sort is unchecked against measurements", "r²SCAN": -0.24, "RPBE": -0.24, "PBEsol": -0.26}, {"member": "AlMe2(OiPr)", "note": "3d5/2 of surface Ru bonded to 9 Ru, and to O and Al of the species; its sort is unchecked against measurements", "r²SCAN": -0.14, "RPBE": -0.15, "PBEsol": -0.12}, {"member": "AlEt3", "note": "3d5/2 of surface Ru bonded to 9 Ru, and to C and Al of the species; its own record has a doubt; its sort is unchecked against measurements", "r²SCAN": -0.26, "RPBE": -0.25, "PBEsol": -0.24}, {"member": "Al(NMe2)3", "note": "3d5/2 of surface Ru bonded to 9 Ru, and to N and Al of the species; its sort is unchecked against measurements", "r²SCAN": -0.21, "RPBE": -0.21, "PBEsol": -0.19}], "agreement": {"margin": 0.1, "all methods": {"on_each_member's_sign": {"agree": 9, "disagree": 0}, "on_each_pair's_order": {"agree": 2, "disagree": 0, "too_close_to_tell": 34}}, "RPBE against r²SCAN": {"on_each_member's_sign": {"agree": 9, "disagree": 0}, "on_each_pair's_order": {"agree": 2, "disagree": 0, "too_close_to_tell": 34}, "mean_difference": 0.00444, "mean_absolute_difference_as_percent_of_the_mean_size": 2.8, "mean_absolute_difference_in_changes_between_members_as_percent_of_their_mean_size": null}, "PBEsol against r²SCAN": {"on_each_member's_sign": {"agree": 9, "disagree": 0}, "on_each_pair's_order": {"agree": 4, "disagree": 0, "too_close_to_tell": 32}, "mean_difference": 0.0178, "mean_absolute_difference_as_percent_of_the_mean_size": 10.3, "mean_absolute_difference_in_changes_between_members_as_percent_of_their_mean_size": null}}}, {"quantity": "C 1s binding energy from the Fermi level, in eV", "methods_and_checks": ["Plane-wave PAW DFT in VASP 6.6.1, as the difference of total energies with and without a core hole, corrected on a surface for the hole's periodic images. Each functional takes the same structure, which r²SCAN+rVV10 in our DFT code relaxed, mostly from a learned potential's proposal. Each element's binding energies are tied to one measured line, so the functionals' agreement on their size shows little, and it's their changes between members that test them. The runs have a frozen core, and on our test molecules r²SCAN's 2p shifts of Al, Si, P and S were on average 6 to 7% larger than all-electron PySCF's, by up to 0.6 eV, and some metals' were off by as large a share or more. A small shift whose initial- and final-state parts nearly cancel can be off by a larger one. A member with unlike atoms of an element gives the sort that its note names. Unless the quantity names an element, that atom can be of another element from one member to the next, as the one that binds comes first. Outside metals each face has its own zero, its vacuum level, so a change of binding energy between faces includes that of their potentials, and spectra wouldn't show it as it stands. Members can differ in their site and coverage, and their own records have the known errors."], "members": [{"member": "AlMeCl2", "note": "1s of C in AlMeCl2, bonded to 3 H and Al; its sort is unchecked against measurements", "r²SCAN": 282.85, "RPBE": 282.97, "PBEsol": 282.94}, {"member": "AlHMe2", "note": "1s of C in AlHMe2, bonded to 3 H and Al, and to Ru of the surface; its sort is unchecked against measurements", "r²SCAN": 283.35, "RPBE": 283.39, "PBEsol": 283.4}, {"member": "AlMe2Cl", "note": "1s of C in AlMe2Cl, bonded to 3 H and Al, and to Ru of the surface; its sort is unchecked against measurements", "r²SCAN": 283.4, "RPBE": 283.44, "PBEsol": 283.46}, {"member": "AlMe3", "note": "1s of C in AlMe3, bonded to 3 H and Al, and to Ru of the surface; the mean of 2 at 283.45 and 1 at 283.98 in r²SCAN; its sort is unchecked against measurements", "r²SCAN": 283.63, "RPBE": 283.66, "PBEsol": 283.68}, {"member": "AlH3(NMe3)", "note": "1s of C in AlH3(NMe3), bonded to 3 H and N; its own record has a doubt; its sort is unchecked against measurements. With a hole in every cell the work function is under 2 eV, so the species probably draws too many electrons.", "r²SCAN": 287.59, "RPBE": 287.46, "PBEsol": 287.39}, {"member": "AlMe2(OiPr)", "note": "1s of C in AlMe2(OiPr), bonded to 3 H and Al, and to Ru of the surface; its sort is unchecked against measurements", "r²SCAN": 283.46, "RPBE": 283.51, "PBEsol": 283.52}, {"member": "AlEt3", "note": "1s of C in AlEt3, bonded to 2 H, C and Al, and to Ru of the surface; its own record has a doubt; its sort is unchecked against measurements", "r²SCAN": 284.0, "RPBE": 284.03, "PBEsol": 284.09}, {"member": "Al(NMe2)3", "note": "1s of C in Al(NMe2)3, bonded to 3 H and N; its sort is unchecked against measurements", "r²SCAN": 285.45, "RPBE": 285.39, "PBEsol": 285.32}], "agreement": {"margin": 0.1, "all methods": {"on_each_member's_sign": {"agree": 8, "disagree": 0}, "on_each_pair's_order": {"agree": 26, "disagree": 0, "too_close_to_tell": 2}}, "RPBE against r²SCAN": {"on_each_member's_sign": {"agree": 8, "disagree": 0}, "on_each_pair's_order": {"agree": 26, "disagree": 0, "too_close_to_tell": 2}, "mean_difference": 0.015, "mean_absolute_difference_as_percent_of_the_mean_size": 0.0, "mean_absolute_difference_in_changes_between_members_as_percent_of_their_mean_size": 5.1}, "PBEsol against r²SCAN": {"on_each_member's_sign": {"agree": 8, "disagree": 0}, "on_each_pair's_order": {"agree": 26, "disagree": 0, "too_close_to_tell": 2}, "mean_difference": 0.00875, "mean_absolute_difference_as_percent_of_the_mean_size": 0.0, "mean_absolute_difference_in_changes_between_members_as_percent_of_their_mean_size": 6.9}}}, {"quantity": "N 1s binding energy from the Fermi level, in eV", "methods_and_checks": ["Plane-wave PAW DFT in VASP 6.6.1, as the difference of total energies with and without a core hole, corrected on a surface for the hole's periodic images. Each functional takes the same structure, which r²SCAN+rVV10 in our DFT code relaxed, mostly from a learned potential's proposal. Each element's binding energies are tied to one measured line, so the functionals' agreement on their size shows little, and it's their changes between members that test them. The runs have a frozen core, and on our test molecules r²SCAN's 2p shifts of Al, Si, P and S were on average 6 to 7% larger than all-electron PySCF's, by up to 0.6 eV, and some metals' were off by as large a share or more. A small shift whose initial- and final-state parts nearly cancel can be off by a larger one. A member with unlike atoms of an element gives the sort that its note names. Unless the quantity names an element, that atom can be of another element from one member to the next, as the one that binds comes first. Outside metals each face has its own zero, its vacuum level, so a change of binding energy between faces includes that of their potentials, and spectra wouldn't show it as it stands. Members can differ in their site and coverage, and their own records have the known errors."], "members": [{"member": "AlH3(NMe3)", "note": "1s of N in AlH3(NMe3), bonded to 3 C and Al; its own record has a doubt; its sort is unchecked against measurements. With a hole in every cell the work function is under 2 eV, so the species probably draws too many electrons.", "r²SCAN": 402.22, "RPBE": 402.22, "PBEsol": 402.22}, {"member": "Al(NMe2)3", "note": "1s of N in Al(NMe2)3, bonded to 2 C and Al, and to Ru of the surface; its sort is unchecked against measurements", "r²SCAN": 398.72, "RPBE": 398.72, "PBEsol": 398.84}], "agreement": {"margin": 0.1, "all methods": {"on_each_member's_sign": {"agree": 2, "disagree": 0}, "on_each_pair's_order": {"agree": 1, "disagree": 0}}, "RPBE against r²SCAN": {"on_each_member's_sign": {"agree": 2, "disagree": 0}, "on_each_pair's_order": {"agree": 1, "disagree": 0}, "mean_difference": 0.0, "mean_absolute_difference_as_percent_of_the_mean_size": 0.0, "mean_absolute_difference_in_changes_between_members_as_percent_of_their_mean_size": 0.0}, "PBEsol against r²SCAN": {"on_each_member's_sign": {"agree": 2, "disagree": 0}, "on_each_pair's_order": {"agree": 1, "disagree": 0}, "mean_difference": 0.06, "mean_absolute_difference_as_percent_of_the_mean_size": 0.0, "mean_absolute_difference_in_changes_between_members_as_percent_of_their_mean_size": 3.4}}}]}